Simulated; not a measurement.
{"formula": "Ba6RhAg", "space_group": "R-3", "property": "orbital make-up of the electronic states", "method": {"name": "r²SCAN, with Löwdin's projections of the states", "program": "our DFT code", "known_error": "In our tests on 61 crystals, our DFT code and VASP agreed within 0.05 eV on a centre and 1 point on a share nine times in ten, but another choice of orbitals often changes a share by 10 to 60% of itself, and typically moves a centre by 0.1 eV, or by 0.3 for an early metal's d and 0.7 for a metal's p."}, "notes": ["Our DFT code projects the states on free atoms' orbitals, made orthogonal by Löwdin's method, and our own script averages over energy, so counts and shares are approximate.", "The remaining notes are on the crystal's structure and ground state.", "r²SCAN can give a metal moments that are too large, or that the real one lacks, and can choose the wrong order."], "caution": "Some of these results are doubtful; see the notes after them.", "structure": {"cell": {"a": 7.932, "c": 22.861}, "sites": [["Ba", "18f", 0.0009, 0.3149, 0.9213], ["Rh", "3a", 0, 0, 0], ["Ag", "3b", 0, 0, 0.5]], "relaxed_in": "r²SCAN", "starting_structure": "a calculated one from the Alexandria database"}, "values": {"filled_shells": null, "shares_at_the_fermi_level_percent": null}, "ground_state": {"method": "r²SCAN", "program": "our DFT code", "energy_above_hull_meV_per_atom": 23, "magnetic_order": "ferromagnetic", "kind_of_order_is_decided_in_this_method": false}, "notes_on_the_results": {"notes": ["A run for this analysis departs from the ground state's: a moment differs by 0.58 μB. So one of the two isn't converged, or they are in different states. For that reason its figures, which follow, don't count as the crystal's values. Filled states per atom, of the shells that this analysis covers, with their centre, and in brackets their mean energies around the 10% and the 90% mark: Ba 5p, 6.0 electrons at −14.44 eV (−14.62 to −14.29); Rh 4d, 9.1 electrons at −1.93 eV (−2.05 to −1.71); Ag 4d, 9.9 electrons at −5.01 eV (−5.05 to −4.98). Energies are from the Fermi level, and states are counted down to −12 eV, or −17 for Ba 5p. A shell may have gaps between its marks, and a little weight in a distant band can pull either one far out.", "A run for this analysis departs from the ground state's: a moment differs by 0.58 μB. So one of the two isn't converged, or they are in different states. For that reason its figures, which follow, don't count as the crystal's values. States at the Fermi level, per eV and per atom of each element: Ba 5d 0.787, Rh 4d 0.103 and Ag 4d 0.016. So the states there are 74% Ba 5d, 2% Rh 4d and 24% in other orbitals. The d shell of Ba is wide enough to take in part of its neighbours' states, so its share can be too high. All the states, of both spins, per eV and atom: 0.797 at the Fermi level. Below it they average 0.988 over 0.3 eV and 0.670 over 1.5 eV, and above it 0.863 and 1.492. Within 1.5 eV of the Fermi level, and averaged over about 0.1 eV, that density is highest (2.34) at +0.90 eV. It is lowest (0.048) at −1.35 eV.", "The remaining notes are on the crystal's structure and ground state.", "The magnetic order is undecided, since no order with opposed spins was tried."]}, "run_times": {"this_property": ["Our DFT code, r²SCAN single point with density of states, 8 runs (8 atoms, 10×10×10 k-mesh for the density of states, spin-polarised): from 1.8 min to 4.1 min (both of those: 8×8×8 k-mesh) on 16 vCPUs (AMD EPYC), summing to 20 min.", "Of these, the runs added for the analysis of the shells (methods run: r²SCAN) used 2.7 vCPU-hours.", "Of these, the runs added for the analysis of the Fermi level (methods run: r²SCAN) used 2.7 vCPU-hours.", "A calculation may also rest on runs that weren't added for it."]}}